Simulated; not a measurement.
{"title": "H₂O forming from OH and a neighbouring OH, on bare monoclinic ZrO₂(001) (after 2 HCl)", "sort": "an anion's removal by a neighbour's proton", "process": "chemical etching, by neutral molecules or atoms in a vacuum, with no ions, light or solvent", "equation": "*OH + *OH → *O + H₂O(g)", "notation": "A star marks an atom that is bound to the rest of the solid, a dot a dangling bond, and (g) one molecule or atom in the gas.", "surface": "bare monoclinic ZrO₂(001). The surface had already been through *Zr + *O + HCl(g) → *Zr–Cl + *O–H. Then came *Zr + *O + HCl(g) → *Zr–Cl + *O–H. Each earlier step gave the lowest such product that a search found, whatever its barrier. Their halogens were then tried in other places nearby, which gave no form over 0.1 eV lower.", "series": [{"series": "An anion takes a neighbour's proton and leaves (the earlier steps: 2 × HCl)", "what_changes": "the surface and its site", "here": "bare monoclinic ZrO₂(001); OH"}], "method": {"slab": "The slab was cut from the bulk crystal, with 4 trilayers, of which the lowest is held. Its back is bare and relaxed. For this record DFT relaxed all but the 24 held atoms of the slab's 100 (Zr₃₂H₂O₆₄Cl₂), in a periodic cell of 10.26 by 10.46 Å at 90° (1.07 nm²) that is 25 Å high. The cell's sides and the held atoms' places were set beforehand, with our DFT code, another plane-wave PAW code.", "dft": "Plane-wave PAW DFT in VASP 6.6.1, with a cutoff of 500 eV, the Γ point alone, Gaussian smearing of 0.01 eV and a dipole correction. Each gas is one molecule in a box, at the same cutoff. The PAW datasets are VASP's Cl_h, H_GW, O_GW_new and Zr_sv_GW, whose projectors are applied in real space on slabs. Structures were converged on r²SCAN+rVV10's own forces, to 0.03 eV/Å unless a doubt says otherwise, by our optimiser, in which a learned potential only chooses the next point. Each energy is then a single point from a fresh start, with its total moment held at a whole number. Where a closed shell on a slab had orbitals that polarise easily, or a narrow gap, a start with opposed moments was tried too, and a triplet if that won, if the gap was narrow or, in r²SCAN+rVV10, if one atom had filled and empty levels close together. A molecule with a small gap was tried at other total moments. Other methods began from r²SCAN+rVV10's moments, and on a slab kept an open shell's total. The lowest state is given, and that search can miss a lower one. The values in HSE06-D3(BJ), rev-vdW-DF2 and RPBE are such single points on r²SCAN+rVV10's structures, and not those methods' own minima or saddles. RPBE has no dispersion term, so can put a state that dispersion binds, as it does a large adsorbed molecule, far too high. Short launches in RPBE start each run, seed its spins, and print the charges of r²SCAN+rVV10's orbitals, which they then hold still. Their energies and forces, of which VASP can warn, aren't used. HSE06's exact exchange is on VASP's coarser grid (PRECFOCK = Fast), which by an estimate puts about 1% of such cases off by 0.02 to 0.05 eV, or over 10% of a small value.", "search": "Paths were searched with the potential PET-MAD (PET-MAD-S 1.6, learned from r²SCAN without spin), with D3(BJ) added. From 2 choices of reacting atoms it relaxed 96 poses with the bonds half made, tried to climb from 2 of them to saddles, and drove the bonds from 10 other starts, and found 8 paths, repeats included. 4 of the lowest paths were then tried in DFT. The record gives the lowest, preferring those without side reactions. Each saddle has a negative curvature in DFT, and was followed down on both sides. A lower path, or another reaction altogether, may exist. Beside those counts, a second search from 22 new starts, with another learned potential, offered DFT two further paths. The path that is given came from it. The lowest product was also sought by a second search, from new starts.", "zero_point_terms": "They are harmonic, from the vibrations of 13 atoms at and around the reacting bonds, with all the others held. DFT's are from central differences of 0.03 Å, which soften the turning of an X–H, so that a free H₂'s or HF's reads up to about 200i cm⁻¹. "}, "known_errors": ["This sort of step hasn't been checked against measurements. Where 17 saddles from the same search were set against experiments, mostly for small molecules on silicon and metals, r²SCAN+rVV10's energy from the gas was off by 0.38 eV on average (70% of their mean size), and too low in 16. These checks, and any counts of repeated searches, are from calculations in our DFT code, another code. The quickest 26 of 28 steps that were searched afresh in both codes had the same sort of outcome, though in one a search found only a part of the path. Their r²SCAN+rVV10 barriers and other energies differed by a mean 0.018 eV (under 2%), and by at most 0.05 eV but for two reaction energies (0.13 and 0.28 eV), whose searches probably found different products. The other 2 weren't compared.", "In a random 44 steps with a whole barrier, a harder search from another seed moved that by a mean 0.04 eV (3%), and lowered no highest saddle by over 0.05 eV, but in two it found only a barrier 0.3 or 0.5 eV (5 or 48%) higher. Of eight with a partial or stray path, it lowered one by 1.05 eV (75% of those barriers' mean). Of 11 with no barrier, it gave a saddle in one. ", "Energies are electronic ones, extrapolated to no smearing, with no zero-point, thermal or entropy terms and no spin–orbit coupling. They hold for this slab and coverage, and the slab's size wasn't varied for this case.", "A surface that earlier steps prepared may not be in its lowest form. "], "reacting_bonds": {"mechanism_searched": "A proton moves from OH to OH, which leaves as H₂O.", "site_and_mechanism": "directly", "bonds_to_form": ["O89–H100"], "bonds_to_break": ["O91–H100"], "bonds_free_to_break_or_stay": ["O89–Zr81", "O89–Zr86"]}, "outcome": "One saddle was found on the path. The step's largest rise is from the surface before the step to the products apart. The path's end is barely a minimum, and would hardly last.", "values": [{"quantity": "barrier", "definition": "The energy of the saddle less that of the surface before the step.", "eV": {"r²SCAN+rVV10": 1.26, "HSE06-D3(BJ)": 1.31, "rev-vdW-DF2": 1.18, "RPBE": 1.11}, "agreement": "The slab's 3 methods with dispersion span 0.13 eV, or 10% of r²SCAN+rVV10's value.", "zero_point_term_to_add_eV": {"r²SCAN+rVV10": -0.09}}, {"quantity": "reverse barrier", "definition": "The energy of the saddle less that of the path's end.", "eV": {"r²SCAN+rVV10": 0.01, "HSE06-D3(BJ)": 0.01, "rev-vdW-DF2": 0.01, "RPBE": 0.04}, "agreement": "The slab's 3 methods with dispersion span 0.00 eV.", "zero_point_term_to_add_eV": {"r²SCAN+rVV10": -0.07}}, {"quantity": "largest rise", "definition": "Each method's own largest rise from one state to a later one, between the reactants and the products, among the states that it calculated. In r²SCAN+rVV10 it's from the surface before the step to the products apart.", "eV": {"r²SCAN+rVV10": 1.86, "HSE06-D3(BJ)": 1.77, "rev-vdW-DF2": 1.65, "RPBE": 1.11}, "agreement": "The slab's 3 methods with dispersion span 0.21 eV, or 11% of r²SCAN+rVV10's value.", "zero_point_term_to_add_eV": {"r²SCAN+rVV10": -0.09}}, {"quantity": "reaction energy", "definition": "The energy of the products apart less that of the surface before the step. It's negative where the step releases energy. The surface after was relaxed from this path's end, and may not be in its lowest form.", "eV": {"r²SCAN+rVV10": 1.86, "HSE06-D3(BJ)": 1.77, "rev-vdW-DF2": 1.65, "RPBE": 1.01}, "agreement": "The slab's 3 methods with dispersion agree on the sign, and span 0.21 eV, or 11% of r²SCAN+rVV10's value. RPBE, without dispersion, has the same sign as r²SCAN+rVV10.", "zero_point_term_to_add_eV": {"r²SCAN+rVV10": -0.09}}, {"quantity": "reaction energy before anything leaves", "definition": "The energy of the path's end less that of the surface before the step.", "eV": {"r²SCAN+rVV10": 1.25, "HSE06-D3(BJ)": 1.29, "rev-vdW-DF2": 1.17, "RPBE": 1.07}, "agreement": "The slab's 3 methods with dispersion agree on the sign, and span 0.12 eV, or 10% of r²SCAN+rVV10's value. RPBE, without dispersion, has the same sign as r²SCAN+rVV10.", "zero_point_term_to_add_eV": {"r²SCAN+rVV10": -0.01}}, {"quantity": "desorption energy of what leaves", "definition": "The energy of the products apart less that of the path's end. It includes the surface's relaxation afterwards, and no barrier to it was searched for.", "eV": {"r²SCAN+rVV10": 0.61, "HSE06-D3(BJ)": 0.48, "rev-vdW-DF2": 0.48, "RPBE": -0.06}, "agreement": "The slab's 3 methods with dispersion agree on the sign, and span 0.13 eV, or 21% of r²SCAN+rVV10's value. RPBE, without dispersion, has the opposite sign to r²SCAN+rVV10.", "zero_point_term_to_add_eV": {"r²SCAN+rVV10": -0.08}}], "rate_constants": {"about": "log₁₀ of rates in s⁻¹ over one saddle at one site, by harmonic transition-state theory. Each takes its method's energies, and r²SCAN+rVV10's quantum vibrations of the atoms that the zero-point terms cover, with those under 50 cm⁻¹ raised to that. The spread is that of the methods with dispersion. It isn't the whole error, since tunnelling, other paths, anharmonic motion and the other atoms' entropy are left out. None is given where a barrier is too low for the theory, or from a molecule that the method binds by under 3kT. They haven't been checked against measurements, and aren't rates of growth or etching.", "tables": [{"of": "From the surface before the step over the saddle. The products lie above this saddle, so the whole step can be far slower.", "rates": [{"celsius": 25, "log10_per_second": {"r²SCAN+rVV10": -7.2, "HSE06-D3(BJ)": -7.9, "rev-vdW-DF2": -5.7, "RPBE": -4.5}, "spread_in_decades": 2.2}, {"celsius": 250, "log10_per_second": {"r²SCAN+rVV10": 1.5, "HSE06-D3(BJ)": 1.1, "rev-vdW-DF2": 2.3, "RPBE": 3.0}, "spread_in_decades": 1.2}, {"celsius": 600, "log10_per_second": {"r²SCAN+rVV10": 6.1, "HSE06-D3(BJ)": 5.9, "rev-vdW-DF2": 6.6, "RPBE": 7.0}, "spread_in_decades": 0.7}]}]}, "notes": ["A separate search over sites and conformers found no product of this equation alone that lies more than 0.05 eV below this path's."], "states": {"about": "All of these are r²SCAN+rVV10's, unless a key names another method. An atom's number is its place in the cell, and a bonded neighbour is any atom within about 1.3 times the sum of the covalent radii, which at a saddle can be a mere contact. Energies count from the surface before the step, with any arriving gas far away. An imaginary wavenumber is from DFT's curvature along a direction that the optimiser's model gave, so its size is roughly a lower limit. Stiff vibrations are the harmonic ones above 1300 cm⁻¹, of the atoms around the reacting bonds alone. A slab's gap and edges are those of the whole thin slab at its k-points, surface states and underside included, so they aren't the material's own. Where a molecule has no bound empty level, its LUMO is a state of its box. The dipole is the whole cell's, and is positive where its positive end is on top. Bader's charges are from VASP's smooth valence density, in basins that critic2 found, and in tests lay up to 0.23 e from those of our DFT code (about 6% of Si's, and 10% of H's). ", "in_order": [{"state": "the surface before the step", "is": "a minimum", "energy_eV": 0.0, "lengths_Å": {"O89–H100": 3.57, "O91–H100": 0.99, "O89–Zr81": 2.16, "O89–Zr86": 2.13}, "stiff_vibrations_per_cm": [3219, 3810], "bonded_neighbours_Å": {"Zr81": "O93 2.02, O79 2.08, O89 2.16, O73 2.17, O69 2.19, O65 2.29, Cl97 2.76", "Zr86": "O94 1.92, O78 2.06, O89 2.13, O73 2.21, O70 2.27, Cl99 2.51", "O89": "H98 0.96, Zr86 2.13, Zr81 2.16", "O91": "H100 0.99, Zr83 2.07, Zr88 2.20", "H100": "O91 0.99"}, "bader_charges_e": {"Zr81": 2.65, "Zr86": 2.6, "O89": -1.34, "O91": -1.38, "H100": 0.67}, "gap_eV": {"r²SCAN+rVV10": 3.98, "HSE06-D3(BJ)": 5.06}, "band_edges_from_the_vacuum_eV": {"r²SCAN+rVV10": {"highest_filled": -7.77, "lowest_empty": -3.79}, "HSE06-D3(BJ)": {"highest_filled": -8.52, "lowest_empty": -3.46}}, "dipole_e_Å": -0.25, "angles_deg": {"Zr86–O89–Zr81": 108}}, {"state": "the path's start", "is": "a minimum", "energy_eV": 0.0, "lengths_Å": {"O89–H100": 3.58, "O91–H100": 0.99, "O89–Zr81": 2.16, "O89–Zr86": 2.13}}, {"state": "the saddle", "is": "a saddle", "energy_eV": 1.26, "lengths_Å": {"O89–H100": 1.13, "O91–H100": 1.32, "O89–Zr81": 3.7, "O89–Zr86": 2.22}, "angles_deg": {"O91–H100–O89": 165, "Zr81–O89–H100": 143, "Zr86–O89–H100": 105}, "imaginary_wavenumber_per_cm": 324, "stiff_vibrations_per_cm": [1601, 3770], "bonded_neighbours_Å": {"Zr81": "O93 1.98, O79 2.02, O73 2.09, O69 2.17, O65 2.22, Cl97 2.61", "Zr86": "O94 1.92, O78 1.99, O73 2.15, O89 2.22, O70 2.32, Cl99 2.61", "O89": "H98 0.97, H100 1.13, Zr86 2.22", "O91": "Zr83 2.03, Zr88 2.10", "H100": "O89 1.13"}, "bader_charges_e": {"Zr81": 2.61, "Zr86": 2.59, "O89": -1.34, "O91": -1.3, "H100": 0.66}, "gap_eV": {"r²SCAN+rVV10": 3.69, "HSE06-D3(BJ)": 4.69}, "dipole_e_Å": -0.16, "other_bonds_since_the_reactants": "Zr84–Cl99 formed"}, {"state": "the path's end", "is": "a minimum", "energy_eV": 1.25, "lengths_Å": {"O89–H100": 1.05, "O91–H100": 1.51, "O89–Zr81": 3.67, "O89–Zr86": 2.28}, "stiff_vibrations_per_cm": [1634, 2315, 3763], "bonded_neighbours_Å": {"Zr81": "O93 1.98, O79 2.02, O73 2.09, O69 2.16, O65 2.22, Cl97 2.61", "Zr86": "O94 1.91, O78 1.99, O73 2.14, O89 2.28, O70 2.29, Cl99 2.60", "O89": "H98 0.97, H100 1.05, Zr86 2.28", "O91": "Zr83 2.01, Zr88 2.08", "H100": "O89 1.05"}, "bader_charges_e": {"Zr81": 2.61, "Zr86": 2.58, "O89": -1.36, "O91": -1.29, "H100": 0.68}, "gap_eV": {"r²SCAN+rVV10": 3.75, "HSE06-D3(BJ)": 4.75}, "dipole_e_Å": -0.12, "other_bonds_since_the_reactants": "Zr84–Cl99 formed"}, {"state": "the surface after the step", "is": "a minimum", "bonded_neighbours_Å": {"Zr81": "O93 1.98, O79 2.01, O73 2.13, O69 2.17, O65 2.29, Cl97 2.62", "Zr86": "O94 1.92, O78 1.98, O73 2.13, O70 2.18, Cl99 2.44", "O91": "Zr83 1.95, Zr88 1.99"}, "bader_charges_e": {"Zr81": 2.61, "Zr86": 2.55, "O91": -1.22}, "gap_eV": {"r²SCAN+rVV10": 3.98, "HSE06-D3(BJ)": 5.07}, "band_edges_from_the_vacuum_eV": {"r²SCAN+rVV10": {"highest_filled": -7.99, "lowest_empty": -4.01}, "HSE06-D3(BJ)": {"highest_filled": -8.74, "lowest_empty": -3.67}}, "dipole_e_Å": -0.38}, {"state": "the leaving gas", "is": "a molecule of H₂O", "lengths_Å": {"O89–H100": 0.96}, "stiff_vibrations_per_cm": [1637, 3787, 3890], "bonded_neighbours_Å": {"O89": "H100 0.96, H98 0.96", "H100": "O89 0.96"}, "bader_charges_e": {"O89": -1.25, "H100": 0.63}, "homo_lumo_gap_eV": {"r²SCAN+rVV10": 7.19, "HSE06-D3(BJ)": 7.96}}]}, "structures": {"about": "Positions in Å of the reacting groups and the atoms that hold them, with the vacuum along +z. The minima and saddles are r²SCAN+rVV10's. The slab is periodic in its plane, so two bonded atoms may be printed a cell apart.", "the path's start": "O65 0.95 3.66 13.10; O69 3.01 1.33 13.34; O70 2.77 6.55 13.41; O73 3.35 4.00 13.81; O78 5.17 6.78 14.34; O79 0.34 1.52 14.30; Zr81 2.04 2.61 14.83; Zr83 7.16 2.57 14.75; Zr86 3.72 5.63 15.26; Zr88 -1.46 5.56 15.12; O89 3.12 3.84 16.24; O91 7.20 4.27 15.93; O93 2.83 1.11 15.93; O94 2.47 6.86 16.04; Cl97 0.20 4.03 16.33; H98 3.03 3.79 17.20; Cl99 5.13 5.86 17.32; H100 6.58 4.69 16.57", "the saddle": "O65 0.96 3.61 13.01; O69 3.00 1.35 13.33; O70 2.83 6.60 13.40; O73 3.25 4.06 14.08; O78 5.22 6.79 14.26; O79 0.33 1.45 14.22; Zr81 1.92 2.59 14.74; Zr83 7.18 2.60 14.76; Zr86 3.88 5.73 15.28; Zr88 -1.51 5.54 15.16; O89 4.86 4.10 16.41; O91 7.23 4.29 15.88; O93 2.90 1.40 15.97; O94 2.45 6.76 16.03; Cl97 0.49 4.12 16.29; H98 4.72 4.10 17.36; Cl99 5.24 6.92 17.15; H100 5.97 4.29 16.29", "the path's end": "O65 0.97 3.60 13.01; O69 3.01 1.35 13.33; O70 2.83 6.59 13.40; O73 3.26 4.05 14.09; O78 5.21 6.79 14.26; O79 0.33 1.45 14.22; Zr81 1.92 2.58 14.74; Zr83 7.19 2.62 14.76; Zr86 3.86 5.74 15.27; Zr88 -1.52 5.53 15.17; O89 4.79 4.05 16.49; O91 7.23 4.28 15.88; O93 2.90 1.38 15.97; O94 2.44 6.77 16.03; Cl97 0.50 4.12 16.29; H98 4.62 4.10 17.44; Cl99 5.25 6.88 17.15; H100 5.81 4.24 16.40"}, "run_times": ["search for the lowest product with the learned potential PET-MAD and D3(BJ), 3 runs (98 to 100 atoms): 327 to 474 s each on 16 vCPUs (AMD EPYC).", "r²SCAN+rVV10 relaxation in VASP, with the learned potential PET-MAD choosing the steps, 10 runs (96 to 100 atoms): 244 to 938 s each on 32 vCPUs (AMD EPYC, Intel Xeon).", "r²SCAN+rVV10 single point in VASP, after a rough start in RPBE, 15 runs (96 to 100 atoms): 205 to 914 s each on 32 vCPUs (AMD EPYC, Intel Xeon).", "r²SCAN+rVV10 relaxation of a molecule in VASP, with the learned potential PET-MAD choosing the steps, 2 runs (2 to 3 atoms): 57 to 85 s each on 8 vCPUs (AMD EPYC).", "r²SCAN+rVV10 single point of a molecule in VASP, after a rough start in RPBE, 2 runs (2 to 3 atoms): 91 to 96 s each on 8 vCPUs (AMD EPYC).", "relaxations with the learned potential PET-MAD and D3(BJ), 3 runs (97 to 100 atoms): 323 to 496 s each on 8 vCPUs (AMD EPYC, Intel Xeon).", "search for the step's paths with the learned potential PET-MAD and D3(BJ) (100 atoms): 1,944 s on 16 vCPUs (Intel Xeon).", "starts for a second search with the learned potential PET-MAD and D3(BJ) (100 atoms): 357 s on 8 vCPUs (Intel Xeon).", "searches for saddles and their ends with a learned potential, and not DFT (100 atoms): 25 s on one shared H100.", "single points on a second search's paths with the learned potential PET-MAD and D3(BJ) (100 atoms): 109 s on 4 vCPUs (AMD EPYC).", "r²SCAN+rVV10 search for saddles and their ends in VASP, with the learned potential PET-MAD choosing the steps (100 atoms): 5,052 s on 32 vCPUs (AMD EPYC).", "first guesses at the step's saddles with the learned potential PET-MAD and D3(BJ) (100 atoms): 494 s on 16 vCPUs (AMD EPYC).", "relaxations with a learned potential, and not DFT (97 atoms): 10 s on one shared H100.", "checks of the proposed structures with the learned potential PET-MAD and D3(BJ) (100 atoms): 52 s on 8 vCPUs (AMD EPYC).", "rev-vdW-DF2 single point of a molecule in VASP, after a rough start in RPBE (3 atoms): 32 s on 8 vCPUs (AMD EPYC).", "RPBE single point of a molecule in VASP, after a rough start in RPBE (3 atoms): 30 s on 8 vCPUs (AMD EPYC).", "HSE06-D3(BJ) single point of a molecule in VASP, after a rough start in RPBE (3 atoms): 25 s on 8 vCPUs (AMD EPYC).", "rev-vdW-DF2 single point in VASP, after a rough start in RPBE, 4 runs (97 to 100 atoms): 200 to 240 s each on 16 vCPUs (AMD EPYC, Intel Xeon).", "RPBE single point in VASP, after a rough start in RPBE, 4 runs (97 to 100 atoms): 170 to 421 s each on 16 vCPUs (AMD EPYC, Intel Xeon).", "HSE06-D3(BJ) single point in VASP, after a rough start in RPBE, 4 runs (97 to 100 atoms): 556 to 662 s each on 32 vCPUs (AMD EPYC, Intel Xeon).", "r²SCAN+rVV10 force constants by finite differences in VASP, 4 runs (97 to 100 atoms): 5,290 to 5,979 s each on 32 vCPUs (AMD EPYC, Intel Xeon).", "r²SCAN+rVV10 force constants by finite differences in VASP (3 atoms): 410 s on 8 vCPUs (AMD EPYC)."]}